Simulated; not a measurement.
{"formula": "Li5Hg3", "space_group": "Cmmm", "property": "plasma frequency and Fermi velocity", "method": {"name": "r²SCAN", "program": "The DFT code and BoltzTraP2 26.3.1", "known_error": "In our tests on 28 metals, its plasma frequencies missed the measured ones by 13% in the median and were mostly too high, most of all in the magnets Fe and FeSn, at 1.7 and 2.6 times the measured."}, "notes": ["BoltzTraP2 interpolated the bands from 1658 irreducible k-points. The sums over the Fermi surface are at 300 K, without spin–orbit coupling. The plasma frequency is Drude's, unscreened. All electrons are taken to have one mean free path λ, which isn't calculated. Correlations that make electrons heavier are left out."], "values": {"plasma_frequency_eV": 6.48, "rms_fermi_velocity_1e5_m_per_s": 9.24, "resistivity_times_mean_free_path_1e-16_ohm_m2": 11.2, "lowest_plasma_frequency_eV": 6.41, "highest_plasma_frequency_eV": 6.59, "resistivity_times_mean_free_path_along_best_axis_1e-16_ohm_m2": 10.8, "resistivity_times_mean_free_path_along_worst_axis_1e-16_ohm_m2": 11.6}, "structure": {"cell": {"a": 6.662, "b": 9.17, "c": 4.572}, "sites": [["Li", "2a", 0, 0, 0], ["Li", "4e", 0.25, 0.25, 0], ["Li", "4h", 0.2653, 0, 0.5], ["Hg", "2b", 0.5, 0, 0], ["Hg", "4j", 0, 0.2343, 0.5]], "relaxed_in": "r²SCAN", "starting_structure": "a calculated one from the Alexandria database"}, "ground_state": {"method": "r²SCAN", "program": "dft", "energy_above_hull_meV_per_atom": 6, "magnetic_order": "none"}, "notes_on_the_results": {"notes": ["The plasma frequency is 6.59 eV along a, 6.45 along c and 6.41 along b, with a root mean square of 6.48. On their own k-mesh, these sums have 0.33 states per eV and atom at the Fermi level.", "The resistivity times λ is 10.8 × 10⁻¹⁶ Ω m² along a, 11.4 along b and 11.6 along c, with a harmonic mean of 11.2.", "The remaining notes are on the crystal's structure and ground state.", "The crystal lies 6 meV per atom above another structure of this formula, one built by analogy with a form of LiMg₄Hg₃, in space group R-3m."]}, "run_times": {"this_property": ["r²SCAN single point with band energies (8 atoms, 288 k-points, bands at 96 k-points): 6 s on 4 vCPUs (AMD EPYC).", "r²SCAN single point with band energies, 6 runs (8 atoms, 288 k-points): from 5 s (bands at 244 k-points) to 9 s (bands at 1,658 k-points) on 16 vCPUs (AMD EPYC), summing to 41 s.", "BoltzTraP2, band interpolation and Boltzmann transport, 4 runs (8 atoms, 5 bands): from 12 s (244 irreducible k-points) to 25 s (1,658 irreducible k-points) on 4 vCPUs (AMD EPYC), summing to 65 s.", "Together these used 16 vCPU-minutes."]}}